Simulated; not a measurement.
{"formula": "Pd2SnGe", "space_group": "Pmn2_1", "property": "band gap", "method": {"name": "HSE06, without phonons or spin–orbit coupling", "program": "dft", "known_error": "In our tests HSE06 closed several narrow gaps, of up to 0.3 eV, and an optical one of 0.75 eV. A zero can also be false where the real crystal has a lower symmetry."}, "structure": {"cell": {"a": 3.636, "b": 6.143, "c": 6.363}, "sites": [["Pd", "2a", 0, 0.2221, 0], ["Pd", "2a", 0, 0.7662, 0.1199], ["Sn", "2a", 0, 0.5554, 0.7302], ["Ge", "2a", 0, 0.0628, 0.3911]], "relaxed_in": "r²SCAN", "starting_structure": "a calculated one from the Open Quantum Materials Database"}, "values": {"band_gap_eV": 0.0, "band_gap_with_spin_orbit_eV": null}, "ground_state": {"method": "r²SCAN", "program": "dft", "energy_above_hull_meV_per_atom": 8, "band_gap_eV": 0.0, "band_gap_with_spin_orbit_eV": 0.0, "magnetic_order": "none"}, "notes_on_the_results": {"notes": ["HSE06 with spin–orbit coupling wasn't run, since so plain a metal would have no gap with it either."]}, "run_times": {"this_property": ["HSE06 single point with band energies (8 atoms, 108 k-points, bands at 9 k-points): 54 s on 16 vCPUs (Intel Xeon)."]}}